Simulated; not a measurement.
{"step": "BCl2* → BCl* + Cl*", "covered_by": "B*, 26 in the cell, or 23.2 a nm²", "face": "Mo(110)", "about": "Part of a network of reactions for the thermal atomic layer deposition of Mo on itself. The slab was cut from the crystal at rev-vdW-DF2's lattice (a = 3.149 Å), and is 6.7 Å thick, with its lowest 50% of atoms held. In rev-vdW-DF2's tests of this slab with Cl, CO and an adatom, a finer k-mesh than the energies' moved an energy of adsorption by up to 0.03 eV (1.5%), a wider cell (where the site was the same) by 0.02 eV (0.8%), and more held layers by 0.02 eV (0.9%), where the percentages are of those energies' mean size. ", "method": "Plane-wave PAW DFT in our DFT code. rev-vdW-DF2 made the structures and vibrations, from starts that learned potentials proposed, and r²SCAN+rVV10, optB88-vdW and RPBE are single points on those structures. optB88-vdW is close kin to rev-vdW-DF2, so their agreement shows little. RPBE has no dispersion, so it binds large fragments too weakly, to the slab and to each other. A star marks what is adsorbed. Energies are electronic, with no zero-point energy unless they say so. PET-MAD ran with D3 dispersion. The slab is Mo64, with its lowest 32 atoms held, in a cell of 1.12 nm² by 25 Å, with a dipole correction. Its k-mesh is 2×2 shifted for structures and 3×3 for energies, which are extrapolated from a Gaussian smearing of 0.2 eV. Each energy had a search for lower electronic states. rev-vdW-DF2's also tested for a magnet, and the other methods have spin only where it found one. In a bond or a structure the slab's atoms are marked (s) and the layer's (l), and z is from the slab's highest atom under the layer alone. Atoms count as bonded within 1.22 times the sum of their covalent radii plus 0.1 Å, and hollows of different stacking aren't told apart. Wavenumbers are with the slab held still, so by the reduced mass the stretch of a bond to one of its atoms is too low, by up to about half where that atom is much the lighter. The layer is held still too, so the stretch of a heavy atom's bond to one of its light atoms can be several times too low. The layer serves as the surface. Its atoms stay near their places in the lowest arrangement found in which all touch the slab, and none of the slab's moves by over about 1.8 Å. Each energy is taken against that layer alone. Whatever the equation names is added to the whole layer. Whether such a layer would form, or last at a process's temperature, isn't tested here. Each reactant and product is at its lowest found, in a cell of its own with the whole layer.", "the_layer_alone_in_rev-vdW-DF2": {"copies_by_their_bonds": {"B to 3 Mo": 22, "B to 4 Mo": 4}, "contacts_of_bonding_length_between_copies": {"B–B": 40}}, "search": "The learned potential PET-MAD began 18 scans and 40 guesses with the bonds half made, and refined the lowest. DFT tried 2 of its lowest paths, and a lower one may exist. Moves between sites are taken to be faster than the step.", "known_errors": ["Against 15 barriers of small molecules on Ru, Rh, Ir and NiAl, derived from measurements (three are those of functionals that match molecular beams, one of them RPBE), the mean absolute error was 0.41 eV (46% of the mean size) in rev-vdW-DF2, 0.50 (55%) in r²SCAN+rVV10, 0.35 (39%) in optB88-vdW and 0.16 (18%) in RPBE. On average rev-vdW-DF2 put the 7 from the gas 0.56 eV (77%) too low, the 5 splittings on the surface 0.29 eV (31%) too low and the 3 recombinations 0.28 eV (22%) too high. In rev-vdW-DF2, 29 differences between them of over 0.2 eV (0.87 on average) were 58% off, and 86% had the right sign. So rev-vdW-DF2 missed our pass mark (0.2 eV and 25%, with differences under 50% off and 85% right in sign). RPBE met it. Trends between faces are barely tested. No measured case had a halogen, a precursor or a large ligand, or was on Mo or a silicide.", "That check is of clean faces. Among spectators only two values were checked, water's binding among O on Ru and CO's barrier to burning among O on Rh (with 0.44 of a layer, against the measured 0.5), and the mean absolute error was 0.18 eV (20% of the mean size) in rev-vdW-DF2, 0.33 (37%) in r²SCAN+rVV10, 0.18 (21%) in optB88-vdW and 0.27 (30%) in RPBE. These are too few for a pass.", "A lower arrangement may exist. A fragment that is no step's reactant has seldom had such a start.", "Of 161 random states and tops on covered faces, a search twice as long from another seed found one lower by over 0.1 eV for 29 (18%), by 1.12 eV at most, and only a higher one for 25. It found one for 1 of the 2 that had none.", "In 14 random cases with no spin in the narrower cells, VASP's r²SCAN+rVV10 gave the saddles' heights over their two ends within 0.008 eV of this program's on average (1.0% of their mean size), and 0.04 eV at worst."], "outcome": "The top is a saddle that was converged on DFT's forces, with a negative curvature along its mode. DFT relaxations from its two sides gave the structures before and after it. Those could stop at 0.05 eV/Å, so either may be a shelf and no true minimum.", "top_above_the_reactants_eV": {"covered": {"rev-vdW-DF2": 0.23, "r²SCAN+rVV10": 0.26, "optB88-vdW": 0.29, "RPBE": 0.28, "range": "0.06 eV, 23% of their mean size (0.06 eV without RPBE)"}, "clean": {"rev-vdW-DF2": 0.06, "r²SCAN+rVV10": 0.06, "optB88-vdW": 0.05, "RPBE": 0.06}}, "top_above_the_products_eV": {"covered": {"rev-vdW-DF2": 1.01, "r²SCAN+rVV10": 1.11, "optB88-vdW": 0.91, "RPBE": 1.13, "range": "0.22 eV, 21% of their mean size (0.20 eV without RPBE)"}, "clean": {"rev-vdW-DF2": 1.2, "r²SCAN+rVV10": 1.3, "optB88-vdW": 1.22, "RPBE": 1.33}}, "reaction_energy_eV": {"covered": {"rev-vdW-DF2": -0.78, "r²SCAN+rVV10": -0.85, "optB88-vdW": -0.62, "RPBE": -0.85, "range": "0.23 eV, 30% of their mean size (0.23 eV without RPBE)", "signs": "agree"}, "clean": {"rev-vdW-DF2": -1.14, "r²SCAN+rVV10": -1.24, "optB88-vdW": -1.17, "RPBE": -1.27}}, "rise_of_the_top_from_the_clean_face_eV": {"rev-vdW-DF2": 0.72, "r²SCAN+rVV10": 0.9, "optB88-vdW": 0.71, "RPBE": 0.62, "range": "0.28 eV, 38% of their mean size (0.19 eV without RPBE)", "signs": "agree"}, "rates": {"about": "By transition-state theory, at kT/h over the highest in free energy of the top and the two sides, with no tunnelling, diffusion or count of equivalent paths. Where two fragments meet, a constant is per site, and is to be multiplied by both coverages. The adsorbate's atoms vibrate harmonically on a rigid slab, with imaginary modes and those under 50 cm⁻¹ raised to that, which understates the entropy of what is loosely bound. They leave out the layer's own vibrations and the entropy of its arrangements.", "°C": [200, 300, 400], "forward": {"rev-vdW-DF2_zero_point_change_to_the_top_eV": -0.02, "rev-vdW-DF2_prefactor_over_the_top_at_300_°C_per_s": "1.6e+12", "log10_rate_constant_per_s": {"rev-vdW-DF2": [10.0, 10.4, 10.7], "r²SCAN+rVV10": [9.6, 10.1, 10.4], "optB88-vdW": [9.3, 9.8, 10.2], "RPBE": [9.4, 9.9, 10.3], "range": [0.7, 0.6, 0.5], "range_without_RPBE": [0.7, 0.6, 0.5]}}, "backward": {"rev-vdW-DF2_zero_point_change_to_the_top_eV": 0.0, "rev-vdW-DF2_prefactor_over_the_top_at_300_°C_per_s": "5.0e+12", "log10_rate_constant_per_s": {"rev-vdW-DF2": [2.0, 3.9, 5.2], "r²SCAN+rVV10": [0.9, 3.0, 4.5], "optB88-vdW": [3.0, 4.7, 5.9], "RPBE": [0.7, 2.8, 4.3], "range": [2.3, 1.9, 1.6], "range_without_RPBE": [2.1, 1.7, 1.4]}}}, "in_rev-vdW-DF2": {"apart": {"BCl2*": "B to 1 B", "BCl*": "B to 6 B and 1 Mo", "Cl*": "Cl to 1 B"}, "along_the_path": {"before": {"eV_against_the_top_on_the_structures_mesh": -0.03, "parting_Cl1–B2_Å": 2.01, "bonded": "Cl to 1 B; B to 2 B"}, "top": {"eV_against_the_top_on_the_structures_mesh": 0.0, "parting_Cl1–B2_Å": 2.31, "bonded": "Cl to 1 B; B to 2 B"}, "after": {"eV_against_the_top_on_the_structures_mesh": -0.79, "parting_Cl1–B2_Å": 4.01, "bonded": "Cl to 1 B; B to 6 B and 1 Mo"}}, "at_the_top": {"bonds_to_the_slab_Å": {"Cl1–B(l)": [1.88], "B2–B(l)": [1.73, 1.75]}, "own_bonds_Å": {"Cl1–B2": 2.31, "B2–Cl3": 1.71}, "bader_charge_e": -0.45, "bader_charges_e": {"Cl1": -0.55, "B2": 0.76, "Cl3": -0.67}, "work_function_eV": {"the_layer_alone": 5.95, "with_it": 5.54}, "wavenumbers_cm-1": "168i 69 82 135 195 294 325 355 999", "structure_Å": "Cl1 0.00 0.00 3.19; B2 -0.09 -2.30 3.04; Cl3 0.18 -2.91 4.62; B(l) 0.75 -0.24 1.48; B(l) -1.05 -2.78 1.66; B(l) 0.64 -2.09 1.48"}}, "doubts": ["Some of these results are doubtful; see the notes after them."], "notes_on_the_results": {"doubts": ["In rev-vdW-DF2 2 of 5 starts of BCl2* on the clean face didn't stay as they were. The lowest of those became BCl* + Cl*, 0.67 eV below the given state, which may be short-lived."]}, "run_times": ["a search for a fragment's layers with the learned potential PET-MAD (90 atoms): 1,291 s on 16 vCPUs (AMD EPYC).", "anneals by molecular dynamics, and relaxations with a learned potential, and not DFT (90 atoms): 108 s on one shared H100.", "relaxations with a learned potential, and not DFT (90 atoms): 1 s on one shared H100.", "rev-vdW-DF2 relaxation of a slab in our DFT code, 5 runs (90 atoms): 45 to 99 s each on 16 vCPUs (AMD EPYC, Intel Xeon).", "rev-vdW-DF2 single point on a slab in our DFT code, with a search for lower electronic states, 4 runs (90 to 93 atoms): 34 to 1,014 s each on 16 vCPUs (AMD EPYC, Intel Xeon).", "a search for a fragment's poses with the learned potential PET-MAD (93 atoms): 365 s on 16 vCPUs (Intel Xeon).", "a search for a step's saddles with the learned potential PET-MAD (93 atoms): 394 s on 16 vCPUs (Intel Xeon).", "rev-vdW-DF2 search for a saddle and its ends in our DFT code, with the learned potential PET-MAD choosing the steps (93 atoms): 622 s on 16 vCPUs (AMD EPYC).", "r²SCAN+rVV10 single point on a slab in our DFT code, with a search for lower electronic states, 2 runs (90 to 93 atoms): 179 to 268 s each on 16 vCPUs (AMD EPYC, Intel Xeon).", "optB88-vdW single point on a slab in our DFT code, with a search for lower electronic states, 2 runs (90 to 93 atoms): 79 to 85 s each on 16 vCPUs (Intel Xeon).", "RPBE single point on a slab in our DFT code, with a search for lower electronic states, 2 runs (90 to 93 atoms): 61 to 146 s each on 16 vCPUs (Intel Xeon).", "rev-vdW-DF2 force constants of an adsorbate by finite differences in our DFT code (93 atoms): 475 s on 16 vCPUs (Intel Xeon)."]}